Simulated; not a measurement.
{"formula": "HfPtAl", "space_group": "P-62m", "property": "plasma frequency and Fermi velocity", "method": {"name": "r²SCAN", "program": "The DFT code and BoltzTraP2 26.3.1", "known_error": "In our tests on 28 metals, its plasma frequencies missed the measured ones by 13% in the median and were mostly too high, most of all in the magnets Fe and FeSn, at 1.7 and 2.6 times the measured."}, "notes": ["BoltzTraP2 interpolated the bands from 288 irreducible k-points. The sums over the Fermi surface are at 300 K, without spin–orbit coupling. The plasma frequency is Drude's, unscreened. All electrons are taken to have one mean free path λ, which isn't calculated. Correlations that make electrons heavier are left out."], "structure": {"cell": {"a": 6.726, "c": 3.996}, "sites": [["Hf", "3f", 0.416, 0, 0], ["Pt", "1a", 0, 0, 0], ["Pt", "2d", "1/3", "2/3", 0.5], ["Al", "3g", 0.7523, 0, 0.5]], "relaxed_in": "r²SCAN", "starting_structure": "a calculated one from the Materials Project"}, "values": {"plasma_frequency_eV": 3.45, "rms_fermi_velocity_1e5_m_per_s": 3.45, "resistivity_times_mean_free_path_1e-16_ohm_m2": 16.1, "lowest_plasma_frequency_eV": 2.55, "highest_plasma_frequency_eV": 4.76, "resistivity_times_mean_free_path_along_best_axis_1e-16_ohm_m2": 8.88, "resistivity_times_mean_free_path_along_worst_axis_1e-16_ohm_m2": 27.2}, "ground_state": {"method": "r²SCAN", "program": "dft", "energy_above_hull_meV_per_atom": 9, "magnetic_order": "none"}, "notes_on_the_results": {"notes": ["The plasma frequency is 2.55 eV in the ab plane and 4.76 along c, with a root mean square of 3.45. On their own k-mesh, these sums have 0.66 states per eV and atom at the Fermi level.", "The resistivity times λ is 27.2 × 10⁻¹⁶ Ω m² in the ab plane and 8.88 along c, with a harmonic mean of 16.1.", "The remaining notes are on the crystal's structure and ground state.", "The crystal lies 9 meV per atom above another structure of this formula, one from the Materials Project in space group P-62c."]}, "run_times": {"this_property": ["r²SCAN single point with band energies, 2 runs (9 atoms, 360 k-points): 20 s (bands at 56 k-points) and 25 s (bands at 126 k-points) on 4 vCPUs (AMD EPYC).", "r²SCAN single point with band energies, 3 runs (9 atoms, 360 k-points): from 13 s (bands at 288 k-points) to 24 s (bands at 320 k-points) on 16 vCPUs (AMD EPYC), summing to 57 s.", "BoltzTraP2, band interpolation and Boltzmann transport, 3 runs (9 atoms, 6 bands): from 4 s (56 irreducible k-points) to 4 s (288 irreducible k-points) on 4 vCPUs (AMD EPYC), summing to 12 s.", "Together these used 19 vCPU-minutes."]}}